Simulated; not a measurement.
{"property": "XPS core-level shifts at a defect", "host": "α-quartz SiO₂", "formula": "SiO2", "space_group": "P3_221", "defect": "Sn on a site of Si next to an interstitial O", "symbol": "Sn_Si–O_i(-2)", "charge": -2, "series": ["Core-level shifts of Sn in α-quartz SiO₂", "Core-level shifts of the host's atoms around a guest on a site of Si next to an interstitial O in α-quartz SiO₂"], "method": "Every value is calculated by DFT, and not measured, in the plane-wave PAW program VASP 6.6.1. The cell has 144 sites, on a lattice from r²SCAN in our DFT code, with one mean-value k-point, a cutoff of 410 eV and the PAW files O, Si_GW and Sn_d. The start is the lowest state of this charge in an earlier search of many sites, shapes and spins, in r²SCAN and HSE06. Its relaxation is in the meta-GGA r²SCAN, as a closed shell. That state's bonds, charges and core levels are used to choose at most three atoms, within 5.5 Å of the defect. On that structure, r²SCAN, the screened hybrid HSE06 and the GGA PBEsol give each one's binding energy as the difference of two total energies (ΔSCF), without and with a whole core hole. Its electron leaves the cell, the valence electrons relax, and the atoms and the other core electrons are held. The hole has no spin, and there is no spin–orbit coupling. Such an energy holds a constant of the PAW file, so only its shift is given, from a reference in the same supercell. Our own code aligns each cell with the perfect one by its far atoms' core levels, and takes out the potential of a charged defect's images, as Kumagai and Oba's point charges (Phys. Rev. B 89, 195205) in the crystal's calculated static permittivity. Bader charges are from critic2, with the smooth valence density summed in the whole density's basins, so they can differ from all-electron ones. The warm-ups start from neutral atoms' density, which in a charged cell draws a harmless warning from VASP's mixer (BRMIX).", "definitions": "A positive shift is to a higher binding energy. It's that between two peaks of one sample, with one Fermi level, in the limit of few defects. A defect that moves the Fermi level also moves all the peaks together, which isn't counted. A charged defect's own potential is counted, with no screening by free carriers or by a nearby defect of the other sign. The initial-state part is from the Kohn–Sham core level in the ground state, and the screening part is the rest, which is negative where the electrons screen the hole better than at the reference. The final state is the one that an SCF with a closed shell reached, and there are no satellites, widths or intensities. Few atoms lie beside a dilute defect, so a shift doesn't show that its peak could be seen. A small v is a vacancy.", "lab_check": "This method missed its lab check, whose mark was a mean miss of 25%. On 36 shifts of a host's atom with one or two known bonds changed, r²SCAN's mean miss was 0.63 eV, or 56% of the measured shifts' mean size (59% in HSE06 and 52% in PBEsol). Of the 34 that were measured at 0.3 eV or more, it gave 33 the right sign and 1 almost no shift, but it gave the smaller shift of Si–H in silicon the wrong sign. All are lines of O, C, Si, Ge or As, so no metal's line was checked, and none was measured at a lone defect in a bulk crystal. They are of the same bond at a surface, at an interface or in a film, where its strain, screening and charge differ. Our shift was too large in 13 of the 14 where our defect was charged (mostly O–H), and too small in 15 of the 22 where it was neutral. On 6 shifts between two forms of a guest, mostly in heavily doped or implanted samples, r²SCAN's mean miss was 2.55 eV (89%), with every sign right. Most of that miss is from two shifts in SiO₂ between forms of opposite charge, which it made about 2.5 times too large.", "known_error": "In our tests in r²SCAN, a cell about twice as large moved 35 shifts at 16 charged defects by a mean 0.02 eV (1.5% of their mean size) and at most 0.08, and 12 shifts at 6 neutral ones by a mean 0.04 eV (6%) and at most 0.15, at a deep defect in silicon. A cutoff of 600 eV with harder PAW files for the light elements moved 20 shifts by a mean 0.01 eV (0.7%). Like atoms' core levels in the perfect cells differ by up to 0.04 eV, and mostly by under 0.01, so a shift of under 0.1 eV means little. Searching 61 defects again, with three times the random moves, found a lower state at 7 of their 183 stable charges (4%).", "notes": ["In our tests on a few gas molecules, the frozen core of this PAW file for Si made Si 2p shifts about 10% larger than all-electron ΔSCF's in PySCF with bonds to F or Cl, and about 20% with bonds to O."], "lines": [{"line": "Sn 3d", "atom": "Sn2", "which": "the defect's own Sn", "neighbours_in_r²SCAN": "5 O at 1.95 to 2.04 Å", "Bader_charge_in_r²SCAN_e": 2.55, "against": "the line of Sn_Si(0) in the same crystal", "shift_eV": {"r²SCAN": -2.74, "HSE06": -2.74, "PBEsol": -2.7}, "agreement_between_methods": "The three methods agree on the sign. They span 0.04 eV, or 1% of their mean size.", "parts_in_r²SCAN_eV": {"initial_state": -2.61, "screening": -0.13}, "alignment_and_images_included_in_r²SCAN_eV": -1.37, "reference_sites_in_r²SCAN": [{"neighbours": "4 O at 1.91 to 1.92 Å", "Bader_charge_e": 2.53}]}, {"line": "O 1s", "atom": "O1", "which": "part of the defect itself, on no site of O's own or sharing one", "neighbours_in_r²SCAN": "2 Si at 1.81 to 1.90 Å, 1 Sn at 2.04 Å and 1 O at 2.25 Å", "Bader_charge_in_r²SCAN_e": -1.51, "against": "the line of O in the perfect crystal", "shift_eV": {"r²SCAN": -3.8, "HSE06": -3.8, "PBEsol": -3.68}, "agreement_between_methods": "The three methods agree on the sign. They span 0.12 eV, or 3% of their mean size.", "parts_in_r²SCAN_eV": {"initial_state": -2.93, "screening": -0.87}, "alignment_and_images_included_in_r²SCAN_eV": -1.28, "reference_sites_in_r²SCAN": [{"neighbours": "2 Si at 1.61 to 1.62 Å", "Bader_charge_e": -1.62}]}, {"line": "Si 2p", "atom": "Si3", "which": "the Si whose bonds the defect changes most, or one of several such, which is on or near a site of its own, 1.8 Å from the nearest part of the defect", "neighbours_in_r²SCAN": "5 O at 1.68 to 1.81 Å", "Bader_charge_in_r²SCAN_e": 3.21, "against": "the line of Si in the perfect crystal", "shift_eV": {"r²SCAN": -2.82, "HSE06": -2.84, "PBEsol": -2.78}, "agreement_between_methods": "The three methods agree on the sign. They span 0.06 eV, or 2% of their mean size.", "parts_in_r²SCAN_eV": {"initial_state": -2.46, "screening": -0.36}, "alignment_and_images_included_in_r²SCAN_eV": -1.26, "reference_sites_in_r²SCAN": [{"neighbours": "4 O at 1.61 to 1.62 Å", "Bader_charge_e": 3.23}]}], "structure_in_r²SCAN": {"shape": "One O lies between the sites, with 2 Si at 1.81 to 1.90 Å, 1 Sn at 2.04 Å and 1 O at 2.25 Å. One Sn lies on a 4-fold site of Si, with 5 O at 1.95 to 2.04 Å. Those two atoms are 2.04 Å apart.", "largest_force_eV_per_Å": 0.03, "triplet_above_the_closed_shell_at_this_structure_and_k_point_eV": 5.12, "nearest_and_most_shifted_atoms": {"columns": "atom, x, y and z (Å from the defect's middle), Bader charge (e), and initial-state shift (eV; O 1s, Si 2p and Sn 3d) from its own site in the perfect crystal, or for one of the defect's own atoms from its reference", "rows": ["O1 0.296 -0.368 0.902 -1.51 -2.93", "Sn2 -0.296 0.368 -0.902 +2.55 -2.61", "Si3 2.044 0.056 0.741 +3.21 -2.46", "Si4 0.646 -1.620 2.294 +3.23 -1.92", "O5 -2.110 -0.189 -0.445 -1.47 -2.62", "O6 -0.430 -0.696 -2.562 -1.48 -2.29", "O7 1.656 0.664 -0.791 -1.42 -2.96", "O8 -0.878 2.111 -1.674 -1.48 -2.20", "O9 2.166 -1.342 1.681 -1.58 -3.13", "O10 -0.356 -0.706 3.245 -1.61 -2.28", "O11 2.016 1.325 1.837 -1.62 -2.26", "O12 -0.267 -2.851 1.680 -1.62 -1.95", "Si13 0.541 -1.853 -3.031 +3.22 -1.76", "Si14 -3.169 0.184 0.653 +3.22 -1.95", "Si15 -1.880 2.486 -2.857 +3.21 -1.63", "O16 1.415 -2.421 -1.783 -1.62 -1.36", "O17 3.708 0.029 0.309 -1.60 -2.49", "O18 1.266 -2.474 3.662 -1.61 -2.58"]}, "references": {"Sn_Si(0)": "One Sn lies on a 4-fold site of Si, with 4 O at 1.91 to 1.92 Å."}, "primitive_cell_Å": ["4.9192 0.0000 0.0000", "-2.4596 4.2602 0.0000", "0.0000 0.0000 5.4160"], "supercell_matrix": [[-2, 1, 0], [-2, -3, 0], [2, 1, 2]], "nearest_image_Å": 13}, "run_times": ["r²SCAN relaxation in VASP, with core levels and a triplet's single point (145 atoms): 1,251 s on 16 vCPUs (AMD EPYC).", "r²SCAN relaxation of the perfect cell in VASP, with core levels and Bader charges (144 atoms): 271 s on 16 vCPUs (Intel Xeon).", "r²SCAN relaxation in VASP, with core levels, a triplet's single point and Bader charges (144 atoms): 1,082 s on 16 vCPUs (AMD EPYC).", "r²SCAN single point in VASP, and its Bader charges in critic2, 3 runs (144 to 145 atoms): 151 to 197 s each on 16 vCPUs (AMD EPYC).", "r²SCAN single points without a core hole and with each, in VASP, from a semilocal warm-up, 4 runs (144 to 145 atoms): 248 to 628 s each on 16 vCPUs (AMD EPYC, Intel Xeon).", "HSE06 single point without a core hole, in VASP, from a semilocal warm-up, 3 runs (144 to 145 atoms): 608 to 633 s each on 16 vCPUs (AMD EPYC, Intel Xeon).", "HSE06 single point with a core hole, in VASP, from a semilocal warm-up, 6 runs (144 to 145 atoms): 654 to 1,044 s each on 16 vCPUs (AMD EPYC).", "PBEsol single points without a core hole and with each, in VASP, from a semilocal warm-up, 4 runs (144 to 145 atoms): 152 to 434 s each on 16 vCPUs (AMD EPYC, Intel Xeon).", "PBEsol single point without a core hole, in VASP, from a semilocal warm-up (144 atoms): 74 s on 16 vCPUs (Intel Xeon)."]}